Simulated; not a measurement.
{"formula": "C8H7ClO2Ru", "space_group": "P2_1/c", "property": "electric field gradients and quadrupole couplings", "method": {"name": "r²SCAN+rVV10", "program": "dft", "known_error": "In our tests on 74 crystals, 83 quadrupole couplings of various elements lay typically 10% from the measured ones, and within 25% four times in five, though small ones can be far off."}, "notes": ["The gradients are for atoms at rest. Vzz is the tensor's principal value of largest size. A coupling is the size of eQVzz/h, for the isotope's tabulated quadrupole moment Q (Stone, IAEA, INDC(NDS)-0833, 2021). A site's number counts its element's sites in the structure's order.", "Our tests had no ²H. Where water or a CH₃, NH₃ or NH₄ group turns, a measured coupling is an average, and can be far smaller.", "The remaining notes are on the crystal's structure and ground state.", "In a crystal of molecules, the gap in r²SCAN+rVV10 was typically 35 to 45% narrower than by G₀W₀ in our tests."], "values": {"sites": {"Ru": {"Vzz_1e21_V_per_m2": 10.6, "asymmetry": 0.74, "isotope": "101Ru", "quadrupole_coupling_size_MHz": 118, "highest_NQR_line_MHz": 32.7}, "H1": {"Vzz_1e21_V_per_m2": 2.93, "asymmetry": 0.04, "isotope": "2H", "quadrupole_coupling_size_MHz": 0.203, "highest_NQR_line_MHz": 0.154}, "H2": {"Vzz_1e21_V_per_m2": 2.78, "asymmetry": 0.03, "isotope": "2H", "quadrupole_coupling_size_MHz": 0.192, "highest_NQR_line_MHz": 0.146}, "H3": {"Vzz_1e21_V_per_m2": 2.78, "asymmetry": 0.04, "isotope": "2H", "quadrupole_coupling_size_MHz": 0.192, "highest_NQR_line_MHz": 0.146}, "H4": {"Vzz_1e21_V_per_m2": 2.84, "asymmetry": 0.04, "isotope": "2H", "quadrupole_coupling_size_MHz": 0.196, "highest_NQR_line_MHz": 0.149}, "H5": {"Vzz_1e21_V_per_m2": 2.83, "asymmetry": 0.05, "isotope": "2H", "quadrupole_coupling_size_MHz": 0.196, "highest_NQR_line_MHz": 0.149}, "H6": {"Vzz_1e21_V_per_m2": 2.95, "asymmetry": 0.07, "isotope": "2H", "quadrupole_coupling_size_MHz": 0.204, "highest_NQR_line_MHz": 0.156}, "H7": {"Vzz_1e21_V_per_m2": 2.83, "asymmetry": 0.06, "isotope": "2H", "quadrupole_coupling_size_MHz": 0.195, "highest_NQR_line_MHz": 0.15}, "C1": {"Vzz_1e21_V_per_m2": -6.27, "asymmetry": 0.11}, "C2": {"Vzz_1e21_V_per_m2": -6.31, "asymmetry": 0.12}, "C3": {"Vzz_1e21_V_per_m2": 3.23, "asymmetry": 0.28}, "C4": {"Vzz_1e21_V_per_m2": 3.44, "asymmetry": 0.38}, "C5": {"Vzz_1e21_V_per_m2": 1.09, "asymmetry": 0.24}, "C6": {"Vzz_1e21_V_per_m2": 2.25, "asymmetry": 0.29}, "C7": {"Vzz_1e21_V_per_m2": 2.4, "asymmetry": 0.39}, "C8": {"Vzz_1e21_V_per_m2": 4.02, "asymmetry": 0.11}, "O1": {"Vzz_1e21_V_per_m2": 1.08, "asymmetry": 0.25, "isotope": "17O", "quadrupole_coupling_size_MHz": 0.667, "highest_NQR_line_MHz": 0.198}, "O2": {"Vzz_1e21_V_per_m2": 0.92, "asymmetry": 0.4, "isotope": "17O", "quadrupole_coupling_size_MHz": 0.572, "highest_NQR_line_MHz": 0.167}, "Cl": {"Vzz_1e21_V_per_m2": 21.0, "asymmetry": 0.06, "Vzz_axis": "towards a neighbouring Ru", "isotope": "35Cl", "quadrupole_coupling_size_MHz": 41.4, "highest_NQR_line_MHz": 20.7}}}, "structure": {"cell": {"a": 8.228, "b": 9.924, "c": 11.549, "beta": 111.76}, "sites": [["Ru", "4e", 0.2196, 0.2061, 0.495], ["H", "4e", 0.1805, 0.0009, 0.981], ["H", "4e", 0.2387, 0.7618, 0.7634], ["H", "4e", 0.2772, 0.1197, 0.8081], ["H", "4e", 0.3215, 0.6083, 0.8407], ["H", "4e", 0.3969, 0.6709, 0.7254], ["H", "4e", 0.3854, 0.0993, 0.2077], ["H", "4e", 0.4603, 0.7023, 0.0711], ["C", "4e", 0.0136, 0.2346, 0.5234], ["C", "4e", 0.1035, 0.1077, 0.3497], ["C", "4e", 0.2799, 0.0775, 0.9989], ["C", "4e", 0.3307, 0.1411, 0.907], ["C", "4e", 0.3557, 0.6988, 0.8016], ["C", "4e", 0.3878, 0.1298, 0.1186], ["C", "4e", 0.4701, 0.2672, 0.47], ["C", "4e", 0.4934, 0.7241, 0.3997], ["O", "4e", 0.0373, 0.4511, 0.7585], ["O", "4e", 0.1088, 0.7356, 0.4572], ["Cl", "4e", 0.289, 0.0023, 0.6164]], "relaxed_in": "r²SCAN+rVV10", "starting_structure": "a measured one from the Crystallography Open Database"}, "ground_state": {"method": "r²SCAN+rVV10", "program": "dft", "energy_above_hull_meV_per_atom": 187, "magnetic_order": "none"}, "notes_on_the_results": {"notes": ["Among the atoms of Cl, Vzz lies along 2 different directions.", "By Löwdin's projections, Cl's p orbital along the axis of Vzz holds 1.62 electrons, and the two across it 1.96 each on average. These counts move charge from anions to cations, so they compare only between sites with like neighbours, and to about 0.03 electron. In our tests such counts followed large changes of a gradient, but not always those of about 10%.", "The remaining notes are on the crystal's structure and ground state.", "Its volume ends 6% smaller than in the measured structure from which it began. The calculation leaves out thermal and zero-point expansion."]}, "run_times": {"this_property": ["r²SCAN+rVV10 single point with electric field gradients (76 atoms, 48 k-points): 19 s on 16 vCPUs (AMD EPYC).", "r²SCAN+rVV10 single point (76 atoms, 48 k-points): 73 s on 16 vCPUs (Intel Xeon).", "Together these used 25 vCPU-minutes."]}}